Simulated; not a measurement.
{"step": "O2* → 2 O*", "covered_by": "O*, 15 in the cell, or 12.1 a nm²", "face": "tetragonal MoSi₂(112)", "about": "Part of a network of reactions for the thermal atomic layer deposition of MoSi2 on itself. The slab was cut from the crystal at rev-vdW-DF2's lattice (a = 3.215, c = 7.867 Å), and is 8.3 Å thick, with its lowest 57% of atoms held and Si outermost. In rev-vdW-DF2 it had the lowest surface energy of 19 endings of 9 low-index faces that aren't polar, each in its smallest cell, at chemical potentials midway between those of the film's equilibria with its two neighbouring solids. In rev-vdW-DF2's tests of this slab with Cl, CO and an adatom, a finer k-mesh than the energies' moved an energy of adsorption by up to 0.02 eV (1.8%), a wider cell (where the site was the same) by 0.03 eV (2.3%), and more held layers by 0.09 eV (7.4%), where the percentages are of those energies' mean size. Its outer atoms shift off their symmetric places, in patterns that lie within 0.02 eV a cell of one another. The film is taken to be this form of the crystal, though it may grow in another, or be amorphous.", "method": "Plane-wave PAW DFT in our DFT code. rev-vdW-DF2 made the structures and vibrations, from starts that learned potentials proposed, and r²SCAN+rVV10, optB88-vdW and RPBE are single points on those structures. optB88-vdW is close kin to rev-vdW-DF2, so their agreement shows little. RPBE has no dispersion, so it binds large fragments too weakly, to the slab and to each other. A star marks what is adsorbed. Energies are electronic, with no zero-point energy unless they say so. PET-MAD ran with D3 dispersion. The slab is Mo24Si60, with its lowest 48 atoms held, in a cell of 1.24 nm² by 22.5 Å, with a dipole correction. Its k-mesh is 2×2 shifted for structures and 3×3 for energies, which are extrapolated from a Gaussian smearing of 0.2 eV. Each energy had a search for lower electronic states. rev-vdW-DF2's also tested for a magnet, and the other methods have spin only where it found one. In a bond or a structure the slab's atoms are marked (s) and the layer's (l), and z is from the slab's highest atom under the layer alone. Atoms count as bonded within 1.22 times the sum of their covalent radii plus 0.1 Å, and hollows of different stacking aren't told apart. Wavenumbers are with the slab held still, so by the reduced mass the stretch of a bond to one of its atoms is too low, by up to about half where that atom is much the lighter. The layer is held still too, so the stretch of a heavy atom's bond to one of its light atoms can be several times too low. The layer's copies are spectators, and whatever the equation names is added to them. Every structure has that same count, which stay whole on the slab but are arranged anew, and its energy is taken against the layer alone, as its own search arranged it, which needn't be the lowest way. What is added can squeeze the spectators into the rest of a small cell, which can cost more than on a wide face at this coverage. Only a metal atom that is added, bare or in a complex, may bond to spectators, and not if one of its ligands is their like. Any other bond to one counts as another species, and so as another step. Whether such a layer would form, or last at a process's temperature, isn't tested here. Each reactant and product is at its lowest found, in a cell of its own with the whole layer. But O2* was sought by landing the free molecule, so a lower form may lie behind a barrier. A path may pass through such a form, and the values still count from the given one.", "the_layer_alone_in_rev-vdW-DF2": {"copies_by_their_bonds": {"O to 2 Si": 9, "O to 1 Mo and 2 Si": 6}, "it_rebuilds_the_face": "It moves atoms of the slab by up to about 1.5 Å."}, "search": "The learned potential PET-MAD began 36 scans and 80 guesses with the bonds half made, tried tops in 144 further arrangements of the spectators, and refined the lowest. DFT tried 2 of its lowest paths, and a lower one may exist. Moves between sites, of the spectators too, are taken to be faster than the step.", "known_errors": ["Against 15 barriers of small molecules on Ru, Rh, Ir and NiAl, derived from measurements (three are those of functionals that match molecular beams, one of them RPBE), the mean absolute error was 0.41 eV (46% of the mean size) in rev-vdW-DF2, 0.50 (55%) in r²SCAN+rVV10, 0.35 (39%) in optB88-vdW and 0.16 (18%) in RPBE. On average rev-vdW-DF2 put the 7 from the gas 0.56 eV (77%) too low, the 5 splittings on the surface 0.29 eV (31%) too low and the 3 recombinations 0.28 eV (22%) too high. In rev-vdW-DF2, 29 differences between them of over 0.2 eV (0.87 on average) were 58% off, and 86% had the right sign. So rev-vdW-DF2 missed our pass mark (0.2 eV and 25%, with differences under 50% off and 85% right in sign). RPBE met it. Trends between faces are barely tested. No measured case had a halogen, a precursor or a large ligand, or was on Mo or a silicide.", "That check is of clean faces. Among spectators only two values were checked, water's binding among O on Ru and CO's barrier to burning among O on Rh (with 0.44 of a layer, against the measured 0.5), and the mean absolute error was 0.18 eV (20% of the mean size) in rev-vdW-DF2, 0.33 (37%) in r²SCAN+rVV10, 0.18 (21%) in optB88-vdW and 0.27 (30%) in RPBE. These are too few for a pass.", "A lower arrangement may exist. A fragment that is no step's reactant has seldom had such a start.", "Of 161 random states and tops on covered faces, a search twice as long from another seed found one lower by over 0.1 eV for 29 (18%), by 1.12 eV at most, and only a higher one for 25. It found one for 1 of the 2 that had none.", "In 14 random cases with no spin in the narrower cells, VASP's r²SCAN+rVV10 gave the saddles' heights over their two ends within 0.008 eV of this program's on average (1.0% of their mean size), and 0.04 eV at worst."], "outcome": "On the lowest proposed path DFT couldn't converge this step's saddle, so the barrier is only an estimate, which may be too high or too low. The top is no stationary point: DFT relaxed it with its reacting coordinates held where PET-MAD's path was highest, and with springs on any other bond within the adsorbate that was about to part. ", "reaction_energy_eV": {"covered": {"rev-vdW-DF2": -3.27, "r²SCAN+rVV10": -3.91, "optB88-vdW": -3.04, "RPBE": -3.22, "range": "0.87 eV, 26% of their mean size (0.87 eV without RPBE)", "signs": "agree"}}, "in_rev-vdW-DF2": {"apart": {"O2*": "O to 1 Si (×2)", "O*": "O to 1 Mo and 2 Si"}, "at_the_top": {"bonds_to_the_slab_Å": {"O1–Si(s)": [1.75], "O1–Mo(s)": [2.2], "O2–Si(s)": [1.69]}, "own_bonds_Å": {"O1–O2": 1.59}, "bader_charge_e": -1.71, "bader_charges_e": {"O1": -0.9, "O2": -0.81}, "work_function_eV": {"the_layer_alone": 5.82, "with_it": 6.12}, "wavenumbers_cm-1": "287i 228 266 306 529 618", "to_the_nearest_spectators_Å": ["O2–O(l) 2.59", "O2–O(l) 2.75", "O2–O(l) 3.08"], "structure_Å": "O1 0.00 0.00 -0.31; O2 1.16 0.50 0.65; Mo(s) 0.27 -1.58 -1.81; Si(s) -0.75 1.30 -1.21; Si(s) 2.61 0.05 -0.11; O(l) 2.23 -1.62 -0.39; O(l) 3.88 0.22 0.97; O(l) 2.82 2.96 -0.18"}}, "notes": ["On the clean face's lowest proposed path DFT found no saddle, as it only falls towards the products, so there is no top to compare."], "doubts": ["The barrier to getting through the layer from the gas has no estimate here, and may be what limits this step.", "Some of these results are doubtful; see the notes after them."], "notes_on_the_results": {"doubts": ["O2*, with the layer, moves an atom of the slab by about 1.47 Å, so it doesn't simply lie on the face as that was cut.", "In rev-vdW-DF2 1 of 3 starts of O2* didn't stay as they were. The lowest of those became 2 O*, 0.45 eV below the given state, which may be short-lived.", "On PET-MAD 21 of 56 starts of O2* broke up, so it may split where it reaches the slab, as most of those starts put it in a ready hole in the layer. Its state is only the lowest that stayed whole.", "O*, with the layer, moves an atom of the slab by about 1.58 Å, so it doesn't simply lie on the face as that was cut.", "The top, with the layer, moves an atom of the slab by about 1.63 Å, so it doesn't simply lie on the face as that was cut."]}, "run_times": ["a search for a fragment's layers with the learned potential PET-MAD (105 atoms): 2,355 s on 16 vCPUs (AMD EPYC).", "anneals by molecular dynamics, and relaxations with a learned potential, and not DFT (99 atoms): 109 s on one shared H100.", "relaxations with a learned potential, and not DFT (99 atoms): 1 s on one shared H100.", "rev-vdW-DF2 relaxation of a slab in our DFT code, 5 runs (99 atoms): 56 to 125 s each on 16 vCPUs (AMD EPYC).", "rev-vdW-DF2 single point on a slab in our DFT code, with a search for lower electronic states, 4 runs (99 to 101 atoms): 75 to 469 s each on 16 vCPUs (AMD EPYC, Intel Xeon).", "a search for a fragment's poses with the learned potential PET-MAD (86 atoms): 412 s on 16 vCPUs (AMD EPYC).", "a search for a step's saddles with the learned potential PET-MAD, 2 runs (86 to 101 atoms): 726 to 6,123 s each on 16 vCPUs (AMD EPYC).", "a search for a fragment's poses among spectators with the learned potential PET-MAD (101 atoms): 458 s on 16 vCPUs (AMD EPYC).", "rev-vdW-DF2 search for a saddle and its ends in our DFT code, with the learned potential PET-MAD choosing the steps (101 atoms): 1,195 s on 16 vCPUs (Intel Xeon).", "r²SCAN+rVV10 single point on a slab in our DFT code, with a search for lower electronic states, 2 runs (99 to 101 atoms): 102 to 280 s each on 16 vCPUs (AMD EPYC).", "optB88-vdW single point on a slab in our DFT code, with a search for lower electronic states, 2 runs (99 to 101 atoms): 34 to 39 s each on 16 vCPUs (AMD EPYC).", "RPBE single point on a slab in our DFT code, with a search for lower electronic states, 2 runs (99 to 101 atoms): 48 to 89 s each on 16 vCPUs (Intel Xeon).", "rev-vdW-DF2 force constants of an adsorbate by finite differences in our DFT code (101 atoms): 140 s on 16 vCPUs (AMD EPYC)."]}